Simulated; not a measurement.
{"formula": "YPd6Au6", "space_group": "Immm", "property": "relaxed structure and formation energy", "method": {"name": "r²SCAN", "program": "dft", "known_error": "On alloys and other crystals with few anions or none in our tests, it missed measured formation enthalpies by 0.05 eV per atom and volumes by 1.5% on average. Its competing phases and elements may have used any of our builds. Put on one zero, their energies agreed within 0.13 meV per atom in nine of ten, but about one magnetic run in fifty ended in another state."}, "notes": ["A learned potential took the relaxation's first steps, and DFT finished it. No distortion of lower symmetry was looked for, except any that an order of spins or orbitals brings, so the crystal may be unstable against one.", "The values with spin–orbit coupling rest on a further run, with no atom moved. All the others leave it out.", "The hull is built from a list of measured and predicted phases of these elements, in the same method. Most of those were relaxed by a learned potential and then loosely by DFT, which in a few left the potential's cell as it was.", "In our tests the cohesive energies of 22 transition metals missed by 0.4 eV per atom on average, and a compound carries its elements' errors in proportion.", "The states at the Fermi level are averaged over about 0.1 eV.", "A label such as Pd1 counts that element's sites, in the structure's order.", "The formation energy is relative to hcp Y (ferromagnetic in r²SCAN, unlike the real metal; the moments lower that metal by about 40 meV per Y atom), fcc Pd (ferromagnetic in r²SCAN, unlike the real metal; the moments lower that metal by about 10 meV per Pd atom) and fcc Au.", "Our list of phases has no other structure of this formula, so none was compared."], "structure": {"cell": {"a": 5.4, "b": 9.128, "c": 9.291}, "sites": [["Y", "2a", 0, 0, 0], ["Pd", "4h", 0, 0.2603, 0.5], ["Pd", "8k", 0.25, 0.25, 0.25], ["Au", "4g", 0, 0.3289, 0], ["Au", "4i", 0, 0, 0.3408], ["Au", "4j", 0.5, 0, 0.1826]], "relaxed_in": "r²SCAN", "before_relaxation": {"source": "a calculated one from the Alexandria database", "space_group": "Immm", "cell": {"a": 5.468, "b": 9.232, "c": 9.31}, "sites": [["Y", "2a", 0, 0, 0], ["Pd", "4h", 0, 0.2646, 0.5], ["Pd", "8k", 0.25, 0.25, 0.25], ["Au", "4g", 0, 0.3338, 0], ["Au", "4i", 0, 0, 0.3419], ["Au", "4j", 0.5, 0, 0.1882]]}}, "values": {"formation_energy_eV_per_atom": -0.294, "energy_above_hull_meV_per_atom": 72, "cohesive_energy_eV_per_atom": 4.08, "band_gap_eV": 0.0, "states_at_fermi_level_per_eV_per_atom": 0.44, "unenhanced_sommerfeld_coefficient_mJ_per_K2_per_mol_of_atoms": 1.03, "density_g_per_cm3": 13.85, "volume_Å3_per_atom": 17.61, "magnetic_order": "none", "formation_energy_with_spin_orbit_eV_per_atom": -0.293, "band_gap_with_spin_orbit_eV": 0.0, "states_at_fermi_level_with_spin_orbit_per_eV_per_atom": 0.45, "dimensions_of_bonding": 3, "is_polar": false, "nearest_neighbours_Å": {"Pd–Pd": 2.69, "Pd–Au": 2.72, "Y–Au": 3.0}, "neighbours": {"Y": "8 Au (2 at 3.00, 2 at 3.17 and 4 at 3.19 Å) and 12 Pd (4 at 3.47 and 8 at 3.52 Å)", "Pd1": "4 Pd at 2.69 Å, 6 Au (2 at 2.77, 2 at 2.80 and 2 at 2.82 Å) and 2 Y at 3.47 Å [distorted icosahedron]", "Pd2": "4 Pd (2 at 2.69 and 2 at 2.70 Å), 6 Au (2 at 2.72 and 4 at 2.78 Å) and 2 Y at 3.52 Å [icosahedron]", "Au1": "6 Pd (4 at 2.78 and 2 at 2.82 Å), 1 Y at 3.00 Å and 7 Au (1 at 3.12, 2 at 3.34 and 4 at 3.45 Å)", "Au2": "6 Pd (4 at 2.78 and 2 at 2.80 Å), 7 Au (1 at 2.96, 2 at 3.07 and 4 at 3.45 Å) and 1 Y at 3.17 Å", "Au3": "6 Pd (4 at 2.72 and 2 at 2.77 Å), 5 Au (2 at 3.07, 2 at 3.34 and 1 at 3.39 Å) and 2 Y at 3.19 Å"}, "lowest_mixture_of_other_formulas": [{"formula": "YPd6Au5", "space_group": "Cmmm", "share_of_atoms": 0.817, "formation_energy_eV_per_atom": -0.391, "structure_is_from": "OQMD"}, {"formula": "Pd3Au8", "space_group": "C2/m", "share_of_atoms": 0.13, "formation_energy_eV_per_atom": -0.099, "structure_is_from": "Alexandria"}, {"formula": "YPd2Au3", "space_group": "Imm2", "share_of_atoms": 0.053, "formation_energy_eV_per_atom": -0.63, "structure_is_by_analogy": true}], "energy_above_that_mixture_meV_per_atom": 72}, "notes_on_the_results": {"notes": ["No lower state came from starting with parallel spins."]}, "run_times": {"relaxation_and_ground_state": ["The learned potential PET-MAD, first guess at the structure, which DFT may not use (13 atoms): 19 s on 4 vCPUs (AMD EPYC).", "r²SCAN single point, 4 runs (13 atoms): from 12 s (45 k-points, spin-polarised) to 60 s (160 k-points, spin-polarised, light settings) on 4 vCPUs, summing to 2.6 min.", "r²SCAN single point (13 atoms, 384 k-points): 15 s on 16 vCPUs (Intel Xeon).", "r²SCAN relaxation (13 atoms, 160 k-points, 6 steps): 14 s on 16 vCPUs (Intel Xeon).", "r²SCAN single point with band energies (13 atoms, 180 k-points, bands at 182 k-points): 24 s on 16 vCPUs (Intel Xeon).", "r²SCAN single point with density of states (13 atoms, 144 k-points, 1,152-point k-mesh for the density of states): 18 s on 16 vCPUs (Intel Xeon).", "r²SCAN+SOC single point with density of states (13 atoms, 144 k-points, 1,152-point k-mesh for the density of states): 87 s on 16 vCPUs (Intel Xeon).", "Together these used 54 vCPU-minutes."]}}